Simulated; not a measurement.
{"formula": "AgFeO2", "space_group": "R-3m", "property": "surface energy and band edges", "of": {"face": "(0 1 -1 5)", "terminations": ["O, with Fe at 0.12 Å beneath it as cut", "Ag, with O at 0.95 Å beneath it as cut"]}, "method": {"name": "r²SCAN+U (U = 2.5 eV on Fe) on a slab", "program": "dft"}, "notes": ["The slab's two sides differ, so its energy and stress are their means, and any pair of numbers is in the order of the terminations.", "With a U, the d or f electrons at a face may have several states, and no other was sought.", "The slab is bare and stoichiometric. A learned potential (PET-OMat) chose its cut.", "The remaining notes are on the crystal's structure and ground state.", "In our tests on oxides, the gap in r²SCAN with a U missed measured ones by 0.5 eV on average, and was about as often too wide as too narrow.", "r²SCAN+U can choose the wrong magnetic order, or give one to a crystal that really has none."], "caution": "Some of these results are doubtful; see the notes after them.", "structure": {"cell": {"a": 3.043, "c": 18.672}, "sites": [["Ag", "3a", 0, 0, 0], ["Fe", "3b", 0, 0, 0.5], ["O", "6c", 0, 0, 0.1118]], "relaxed_in": "r²SCAN+U (U = 2.5 eV on Fe)", "starting_structure": "a measured one from the Crystallography Open Database", "slab": {"atoms": 48, "thickness_A": 25.9, "surface_cell": {"a": 3.04, "b": 7.77, "gamma": 101.3}}}, "values": {"mean_surface_energy_J_per_m2": null, "ionisation_energy_eV": null, "electron_affinity_eV": null}, "ground_state": {"method": "r²SCAN+U", "program": "dft", "energy_above_hull_meV_per_atom": 0, "magnetic_order": "antiferromagnetic"}, "notes_on_the_results": {"notes": ["As cut, the slab has an electric field inside, from a polar cut or from charge that passes between its sides, and it wasn't relaxed. Another termination of this face needn't have one. Such a field tilts a slab's levels, and makes its energy depend on its thickness. So its figures are unreliable, and none is given as a value.", "The cut breaks 8.6 Fe–O (2.04 Å) and 4.3 Ag–O (2.09 Å) bonds per nm², besides 8.6 Ag–Ag (3.05 Å) contacts, for the two new faces together.", "The remaining notes are on the crystal's structure and ground state.", "In its magnetic order, a distortion strains the crystal by up to 0.2%, which is averaged out in the structure that is given."], "on_the_method": {"known_error": "None applies, since it gives no value."}}, "run_times": {"this_property": ["The learned potential PET-OMat, first guess at the structure, which DFT may not use (16 atoms): 10 s on 4 vCPUs (Intel Xeon).", "The learned potential PET-OMat, screening and relaxations of candidate slabs, 5 runs: from 11 s (at most 96 atoms) to 2.4 min (at most 96 atoms, 9 faces) on 16 vCPUs, summing to 6.3 min.", "r²SCAN+U relaxation in a fixed cell (80 atoms, 4 k-points, spin-polarised, cell with vacuum, 5 steps): 69 s on 16 vCPUs (AMD EPYC).", "r²SCAN+U single point (80 atoms, 9 k-points, spin-polarised, cell with vacuum): 5 s on one H100 GPU.", "r²SCAN+U single point (16 atoms, 90 k-points, spin-polarised): 32 s on 4 vCPUs (Intel Xeon 6975P-C).", "r²SCAN+U relaxation in a fixed cell, 5 runs (spin-polarised, cell with vacuum): from 85 s (112 atoms, 4 k-points, 2 steps) to 4.2 min (176 atoms, 4 k-points, 4 steps) on 16 vCPUs (AMD EPYC), summing to 11 min.", "r²SCAN+U single point, 13 runs (spin-polarised): from 16 s (16 atoms, 64 k-points) to 5.6 min (48 atoms, 126 k-points, cell with vacuum) on 16 vCPUs, summing to 20 min.", "r²SCAN+U single point (16 atoms, 63 k-points, spin-polarised): 31 s on 4 vCPUs (AMD EPYC).", "r²SCAN+U single point with band energies, 3 runs (spin-polarised, cell with vacuum): from 5.8 min (96 atoms, 12 k-points, bands at 20 k-points) to 8.8 min (176 atoms, 4 k-points, bands at 14 k-points) on 16 vCPUs (AMD EPYC), summing to 21 min.", "r²SCAN+U single point with band energies (16 atoms, 48 k-points, bands at 1 k-point, spin-polarised): 17 s on 4 vCPUs (AMD EPYC).", "HSE06 single point with band energies (16 atoms, 48 k-points, bands at 8 k-points, spin-polarised): 58 s on 16 vCPUs (AMD EPYC).", "HSE06 single point, 3 runs (spin-polarised, cell with vacuum): from 3.0 min (64 atoms, 4 k-points) to 6.9 min (112 atoms, 2 k-points) on 16 vCPUs (AMD EPYC), summing to 15 min.", "Together these used 20 vCPU-hours and 5 s of an H100.", "These runs were for 4 cuts of its faces together."]}}